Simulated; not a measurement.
{"formula": "Rb2NaAmI6", "space_group": "R-3m", "property": "refractive index and optical absorption", "method": {"name": "r²SCAN+rVV10 by independent particles, moved to HSE06's gap, without excitons, local fields, phonons or spin–orbit coupling", "program": "dft", "known_error": "We have no test on magnets, and in our tests on 54 other crystals with direct gaps over 1.2 eV, it missed the refractive index measured below the gap by 3% on average."}, "notes": ["Spin–orbit coupling, which is left out, splits a partly filled f shell, and may change the gap and this spectrum markedly.", "The onsets share the error of HSE06's gap. We have no test on such magnets, and in our tests on four magnetic dioxides of actinides HSE06 missed the measured gap by 0.3 eV on average.", "Coordinates of k are in the reciprocal axes of the conventional cell.", "The remaining notes are on the crystal's structure and ground state.", "Nearly all the compounds of Am from which the hull is built are copies of like elements' compounds, so a missing competing phase is likelier than usual.", "A partly filled 5f shell has several states in r²SCAN, and a calculation can end in one that is up to 0.1 eV per atom above the lowest, with another gap and another ranking of the magnetic orders. An order of the 5f electrons can distort a crystal far more here than it really does: in our tests it strained a cubic one by 3.5%. In our tests against measurement, r²SCAN bound trivalent americium too weakly, by about 0.8 eV for each Am atom, and tetravalent by 0.4. So it can make americium divalent where it really isn't.", "The ground state's moments on americium are the spins alone, without the orbital moments that spin–orbit coupling brings. In trivalent americium, the usual kind, the orbital moment cancels the spin, so americium may really have no moment.", "r²SCAN puts the filled 5f levels of americium too high and the empty ones too low, so the real gap may be much wider than r²SCAN's, as it was by 1.5 to 2 eV in our tests of three dioxides.", "r²SCAN+rVV10 can choose the wrong magnetic order, or give one to a crystal that really has none."], "caution": "Some of these results are doubtful; see the notes after them.", "values": {"refractive_index_at_long_wavelengths": 1.87, "electronic_permittivity": 3.51, "refractive_index_at_589_nm": 1.91, "refractive_index_at_589_nm_by_polarisation": {"across c": 1.69, "along c": 2.36}, "birefringence_at_long_wavelengths": 0.034, "birefringence_at_589_nm": 0.673, "abbe_number": null, "onset_of_direct_absorption_at_1_per_μm_eV": 1.85, "onset_above_band_gap_eV": 0.12, "onset_of_direct_absorption_at_10_per_μm_eV": 2.08, "direct_absorption_at_589_nm_per_μm": 10, "efficiency_of_an_ideal_solar_cell_0.5_μm_thick_by_direct_absorption_percent": 22.7}, "structure": {"cell": {"a": 8.685, "c": 20.744}, "sites": [["Rb", "6c", 0, 0, 0.2441], ["Na", "3a", 0, 0, 0], ["Am", "3b", 0, 0, 0.5], ["I", "18h", 0.1654, 0.8346, 0.0843]], "relaxed_in": "r²SCAN+rVV10", "starting_structure": "a guess, made by putting other elements into another crystal's structure, with its cell estimated from like compounds, by learned potentials and a fit to DFT's volumes"}, "ground_state": {"method": "r²SCAN+rVV10", "program": "dft", "energy_above_hull_meV_per_atom": 75, "magnetic_order": "ferromagnetic", "kind_of_order_is_decided_in_this_method": false}, "notes_on_the_results": {"notes": ["Every transition is moved up by 1.52 eV, which makes the least direct gap 1.81 eV, as in HSE06. The band gap in HSE06 is 1.73 eV, and without phonons nothing is absorbed between the two.", "The transition across r²SCAN+rVV10's least direct gap, at the zone-boundary point k = (0, 0, 1.5), is forbidden or nearly so: its Kane energy 2|p|²/m is under 0.01 eV. No transition at that point up to 3.0 eV higher has a mean Kane energy of 1 eV.", "The polarisations' onsets lie close together: their spread, from where one reaches 1 per μm to where all do, is 0.07 eV.", "Up to 9 eV, the mean ε₂, smoothed by 0.1 eV, has 5 peaks, of which the lowest in energy and the most prominent are 1.4 at 2.1 eV, 0.64 at 3.2 eV, 3.4 at 6.9 eV and 6.3 at 8.5 eV.", "Light of 589 nm lies above the direct gap, so the index there is the real part of a complex one, which we haven't tested and which can change fast with the wavelength. The mean index doesn't rise from 656 nm to 486, where it is 2.14 and 1.82, so it has no Abbe number.", "The mean indices, the absorption, its onsets and the efficiency are from n and k averaged over the three principal polarisations, whose permittivities are the eigenvalues of the complex tensor. The electronic permittivity is the mean of those eigenvalues in the static limit, and so needn't be the mean index squared. At 589 nm the three polarisations have indices of 1.69, 1.69 and 2.36, and coefficients 4πk/λ of 4.4, 4.4 and 22 per μm. Where the polarisations differ much, a real film or powder can be far from their mean, depending on its grains' size and orientation.", "Sunlight (AM1.5G) offers 21.6 mA/cm² above the band gap of 1.73 eV, of which a film 500 nm thick on a mirror, with no reflection at its front, absorbs 17.3 by direct transitions. With only the radiative loss of a perfect absorber with that gap, a film's efficiency would be 22.7%. That is as uncertain as the absorption near the edge.", "The shift exceeds the gap that it corrects, so the strength of the absorption near the edge is uncertain. Where that absorption is strong, the index is uncertain too, even at long wavelengths. In a magnet one shift for all transitions is crude, and those within an ion's own shell, which colour many such crystals, are missing. With Am, spin–orbit coupling could lower the edge by anything from almost nothing to about 1.2 eV, and no value from this spectrum is corrected for that. If p, d or f levels of Am and I form a band edge, spin–orbit coupling mixes them, which can brighten a weak or forbidden transition, though not one that parity forbids. r²SCAN+rVV10 misplaces the f levels of Am, so the transitions from or to them are unreliable.", "The remaining notes are on the crystal's structure and ground state.", "The crystal's relaxation began in space group Fm-3m with 10 atoms in the primitive cell, and didn't keep that symmetry.", "The magnetic order is undecided, since the lowest states are too close to rank with confidence."]}, "run_times": {"this_property": ["HSE06 single point with band energies, 2 runs (10 atoms, 16 k-points, bands at 2 k-points, spin-polarised): 95 s to 2.2 min each on 16 vCPUs (Intel Xeon).", "PBEsol+U single point, 2 runs (10 atoms, 9 k-points, spin-polarised): 12 s each on 4 vCPUs (Intel Xeon).", "PBEsol+U search for the lowest filling of the orbitals (10 atoms, 9 k-points, spin-polarised, light settings): 45 s on 4 vCPUs (Intel Xeon).", "r²SCAN+rVV10 single point with independent-particle optics, 2 runs (10 atoms, 108 k-points, spin-polarised): 42 s (1 k-point for the optics, 27 empty bands) and 24 min (87 empty bands, k·p interpolation between the k-points) on 16 vCPUs (Intel Xeon).", "Together these used 7.7 vCPU-hours."]}}